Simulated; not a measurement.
{"material": "amorphous Sb₂₀Si₁₉Se₃₉.₆S₂₁.₄", "family": "chalcogenide glasses", "design": {"Ge": 0, "As": 0, "Sb": 20, "Si": 19, "Ga": 0, "chalcogens": {"Se": 65, "S": 35}}, "nominal_atomic_percent": {"Sb": 20, "Si": 19, "Se": 39.65, "S": 21.35}, "method": "One small cell of this glass, which a learned potential quenched from the melt. r²SCAN-D3 in the DFT code relaxed the atoms without spin, in a cell whose volume the potential had set, and HSE06 was run on the result. A gap lies between a cell's highest filled and lowest empty levels at Γ. The gap without tail states leaves about four orbitals per hundred atoms out of each band. The formation energy is from the elements' crystals, with no correction. The quench is many orders of magnitude faster than any real melt's, and the glass has no hydrogen or pores, so a deposited film may be denser or lighter. This composition may crystallise or unmix when it is really melted. In tests r²SCAN-D3 lowered the potential's resting cells by 20 to 75 meV/atom, so the potential's structures are approximate. No glass with Sb and without Ge was compared with measurements. In such selenides this potential has given Sb four Se at 2.72 Å, where measured Ge–Ga–Sb–Se glasses have three at 2.58 Å, so this network may be its artefact.", "check_against_measurements": "None of these values has been checked against measurements.", "atoms_in_the_cell": {"S": 17, "Sb": 16, "Se": 31, "Si": 15}, "shows_crystalline_order": false, "formation_energy_ev_per_atom": -0.37, "r2scan_gap_ev": 0.813, "r2scan_gap_without_tail_states_ev": 2.189, "hse06_gap_ev": 1.174, "hse06_gap_without_tail_states_ev": 2.654, "relaxation": {"converged": true, "steps": 12, "energy_change_ev": -1.719, "largest_force_left_ev_per_angstrom": 0.047}, "structure_from_the_learned_potential": {"cubic_cell_side_angstrom": 13.533, "positions_angstrom": {"S": [[0.35, 0.231, 0.364], [12.623, 4.823, 8.822], [12.231, 12.115, 6.762], [8.199, 4.623, 4.338], [5.455, 2.59, 2.655], [8.063, 4.476, 7.927], [5.863, 9.304, 10.209], [9.15, 1.138, 3.8], [8.551, 7.682, 9.495], [2.546, 5.966, 7.081], [6.791, 6.761, 12.463], [12.849, 3.305, 12.029], [5.271, 5.85, 9.688], [9.023, 11.687, 5.18], [9.996, 7.151, 2.452], [5.767, 2.442, 9.214], [4.704, 5.781, 2.026]], "Sb": [[1.028, 11.489, 13.435], [2.206, 1.479, 12.883], [12.262, 9.954, 10.946], [4.636, 4.764, 6.012], [9.377, 12.56, 10.812], [11.61, 5.627, 1.388], [1.976, 6.822, 4.055], [5.313, 11.747, 6.159], [5.514, 12.047, 3.326], [3.32, 10.266, 2.551], [1.064, 3.882, 7.578], [0.526, 7.748, 7.455], [2.398, 9.622, 10.412], [2.672, 12.755, 6.973], [8.108, 0.75, 0.51], [3.765, 0.782, 2.857]], "Se": [[12.719, 1.634, 5.295], [12.222, 10.427, 13.483], [3.512, 13.383, 9.513], [1.407, 7.514, 1.569], [6.474, 0.558, 6.247], [8.869, 10.302, 12.04], [4.694, 9.048, 0.66], [8.587, 11.867, 1.514], [3.248, 1.808, 6.454], [3.811, 8.659, 4.494], [0.425, 8.006, 10.929], [11.793, 4.52, 3.733], [2.145, 3.316, 1.254], [3.084, 6.269, 12.256], [2.222, 9.713, 7.826], [4.083, 0.005, 0.389], [11.868, 12.222, 2.952], [10.666, 0.738, 13.427], [9.918, 6.963, 6.111], [0.035, 8.24, 4.963], [2.418, 3.468, 9.746], [9.934, 2.919, 10.378], [5.4, 3.411, 12.706], [0.744, 11.716, 10.752], [1.475, 12.299, 4.409], [8.452, 11.362, 8.634], [6.101, 6.941, 6.225], [9.673, 1.143, 7.472], [13.063, 1.157, 9.092], [7.221, 0.116, 11.672], [9.659, 4.207, 0.362]], "Si": [[8.011, 5.709, 6.171], [5.978, 4.298, 8.219], [11.886, 0.657, 7.183], [9.967, 5.833, 4.116], [9.654, 12.636, 3.358], [6.68, 7.367, 10.424], [10.794, 2.823, 12.499], [5.186, 5.509, 11.886], [7.978, 9.693, 10.057], [12.176, 3.114, 9.987], [12.898, 12.918, 4.882], [8.624, 0.196, 5.665], [3.745, 1.939, 8.715], [4.385, 3.785, 1.247], [3.514, 7.107, 0.806]]}}, "structure_relaxed_by_dft": {"cubic_cell_side_angstrom": 13.533, "positions_angstrom": {"S": [[0.365, 0.3, 0.168], [12.27, 4.725, 8.854], [12.324, 12.034, 7.0], [8.508, 4.708, 4.28], [5.372, 2.643, 2.5], [8.228, 4.582, 7.868], [6.009, 9.396, 10.38], [9.362, 0.939, 3.854], [8.596, 7.621, 9.534], [1.714, 6.137, 7.207], [6.765, 6.619, 12.429], [12.597, 3.306, 12.084], [5.278, 5.99, 9.601], [9.03, 11.552, 5.264], [10.158, 7.298, 2.396], [5.909, 2.535, 9.133], [4.663, 5.874, 1.812]], "Sb": [[1.157, 11.573, 13.346], [2.256, 1.562, 12.692], [12.306, 10.167, 10.87], [4.944, 4.827, 5.798], [9.482, 12.519, 10.929], [11.623, 5.726, 1.218], [1.896, 6.915, 4.086], [5.317, 11.766, 6.092], [5.314, 12.055, 3.257], [3.111, 10.341, 2.517], [0.833, 3.855, 7.723], [0.104, 7.998, 7.334], [2.364, 9.294, 10.344], [2.732, 12.779, 7.156], [8.051, 0.421, 0.692], [3.632, 0.84, 2.742]], "Se": [[12.688, 1.464, 5.432], [12.248, 10.618, 13.386], [3.76, 0.044, 9.919], [1.296, 7.514, 1.558], [6.435, 0.598, 6.088], [9.261, 10.094, 12.007], [4.431, 9.208, 0.501], [8.839, 11.6, 1.594], [3.235, 1.811, 6.669], [3.816, 8.677, 4.342], [0.211, 7.955, 10.883], [12.109, 4.708, 3.561], [2.071, 3.397, 1.083], [2.991, 6.335, 12.138], [2.295, 9.43, 7.761], [4.018, 13.514, 0.282], [12.041, 11.9, 3.237], [10.595, 0.745, 0.098], [10.167, 7.03, 6.057], [13.486, 8.469, 4.804], [2.494, 3.683, 9.746], [9.629, 2.806, 10.567], [5.246, 3.389, 12.567], [1.052, 11.655, 10.64], [1.68, 12.293, 4.694], [8.578, 11.358, 8.73], [6.33, 7.049, 6.117], [9.577, 0.969, 7.559], [12.858, 1.139, 9.287], [7.213, 13.3, 11.859], [9.545, 4.315, 0.456]], "Si": [[8.206, 5.813, 6.091], [6.126, 4.235, 7.899], [11.801, 0.557, 7.316], [10.248, 5.948, 4.054], [9.821, 12.417, 3.464], [6.695, 7.387, 10.444], [10.577, 2.81, 12.661], [5.087, 5.506, 11.743], [8.125, 9.649, 10.086], [11.838, 3.073, 10.072], [13.057, 12.759, 5.1], [8.59, 0.067, 5.667], [3.825, 2.005, 8.89], [4.29, 3.86, 1.14], [3.385, 7.216, 0.689]]}}, "run_times": ["a learned potential's quench at 0.5 K/ps in LAMMPS, 4 melts to a run, 4 runs (399 to 401 atoms): 6,428 to 6,690 s each on 4 vCPUs (AMD EPYC).", "a learned potential's quench of 6 small cells in LAMMPS (80 atoms): 224 s on 4 vCPUs (AMD EPYC).", "r²SCAN-D3 relaxation, 6 runs (79 to 81 atoms): 133 to 427 s each on 16 vCPUs (AMD EPYC).", "r²SCAN-D3 single point, 6 runs (79 to 81 atoms): 7 to 15 s each on 16 vCPUs (AMD EPYC).", "HSE06 single point, 6 runs (79 to 81 atoms): 25 to 74 s each on 16 vCPUs (AMD EPYC, Intel Xeon)."]}